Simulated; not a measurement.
{"formula": "Sr2GaVO6", "space_group": "Fm-3m", "property": "spin–orbit splittings at the band edges", "method": {"name": "r²SCAN with spin–orbit coupling", "program": "dft", "known_error": "In our tests on 11 semiconductors with no atom heavier than tellurium, r²SCAN's split-off energies were typically 5% under the measured ones (in Carrier and Wei, arXiv:cond-mat/0403409), while its gaps are usually too narrow, and its spin splittings have had only one test against measurement (Sakano et al., arXiv:1205.3005)."}, "notes": ["The bands, and so the gap, were made self-consistent with spin–orbit coupling, with no atom moved.", "The crystal has an inversion, which with time reversal keeps every level twofold, so no band's spins are split.", "The remaining notes are on the crystal's structure and ground state.", "The gap in r²SCAN is typically 20 to 30% too narrow, by our tests."], "structure": {"cell": {"a": 7.692}, "sites": [["Sr", "8c", 0.25, 0.25, 0.25], ["Ga", "4a", 0, 0, 0], ["V", "4b", 0.5, 0.5, 0.5], ["O", "24e", 0.2562, 0, 0]], "relaxed_in": "r²SCAN", "starting_structure": "a calculated one from the Open Quantum Materials Database"}, "values": {"r²SCAN_gap_without_the_coupling_eV": 1.72, "r²SCAN_gap_with_the_coupling_eV": 1.72, "valence_top_at": "Γ", "conduction_bottom_at": "X", "valence_split_off_energy_eV": 0.019, "valence_spin_splitting_meV": 0, "valence_spin_splitting_coefficient_α_eV_Å": 0, "conduction_spin_splitting_meV": 0, "conduction_spin_splitting_coefficient_α_eV_Å": 0}, "ground_state": {"method": "r²SCAN", "program": "dft", "energy_above_hull_meV_per_atom": 94, "magnetic_order": "none"}, "notes_on_the_results": {"notes": ["Without the coupling, the valence edge at Γ is a threefold level. With it, the edge there is fourfold, counting spins, and a twofold level lies 19 meV lower, which is the split-off energy.", "Without the coupling, the conduction edge isn't a threefold level that lies clear of the other bands, so it gets no split-off energy."]}, "run_times": {"this_property": ["r²SCAN+SOC single point with band energies (10 atoms, 5×5×5 k-mesh, with a search for the band edges over many further k-points): 5 s on 16 vCPUs (AMD EPYC)."]}}